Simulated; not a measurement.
{"formula": "Sc3Si5", "space_group": "Fdd2", "property": "surface energy and work function", "of": {"face": "(1 0 1)", "terminations": ["Si, with 2 Si at 0.51 Å beneath it as cut", "2 Si, with Sc at 0.33 Å beneath it as cut"]}, "method": {"name": "r²SCAN on a slab", "program": "dft", "known_error": "In our r²SCAN tests, work functions were 0.2 eV too low on average and up to 0.7 (37 faces of 16 crystals), and five elements' mean surface energies within 21% of measurement; compounds' are untested."}, "notes": ["The surface stress is rough: in our test on one face of a metal, it went from 0.8 to 1.9 N/m with the mesh and the thickness.", "The slab's two sides differ, so its energy and stress are their means, and any pair of numbers is in the order of the terminations.", "The slab is bare and stoichiometric. A learned potential (PET-OMat) chose its cut and starting positions, from which r²SCAN relaxed it, with its middle held. A reconstruction may have been missed, and no other thickness was tried."], "values": {"mean_surface_energy_J_per_m2": 1.15, "work_function_eV": [4.3, 4.1], "mean_tensile_surface_stress_averaged_over_directions_N_per_m": 1.3, "outer_atoms_move_out_from_slab_middle_A": [{"Si": -0.01}, {"Si": 0.14}]}, "structure": {"cell": {"a": 5.33, "b": 15.997, "c": 12.754}, "sites": [["Sc", "8a", 0, 0, 0], ["Sc", "16b", 0.0137, 0.1691, 0.5058], ["Si", "8a", 0, 0, 0.448], ["Si", "16b", 0.0001, 0.1644, 0.0871], ["Si", "16b", 0.055, 0.183, 0.9036]], "relaxed_in": "r²SCAN", "starting_structure": "a calculated one from the Alexandria database", "slab": {"atoms": 80, "thickness_A": 12.3, "surface_cell": {"a": 6.91, "b": 16.0, "gamma": 90.0}}}, "ground_state": {"method": "r²SCAN", "program": "dft", "energy_above_hull_meV_per_atom": 31, "magnetic_order": "none"}, "notes_on_the_results": {"notes": ["The cut breaks 27.1 Sc–Si (2.73 to 3.17 Å), 3.6 Sc–Sc (3.61 to 3.65 Å) and 3.6 Si–Si (2.38 to 2.41 Å) bonds per nm², for the two new faces together.", "Another cut of this face gives 1.09 J/m², as the mean of its two sides."]}, "run_times": {"this_property": ["The learned potential PET-OMat, first guess at the structure, which DFT may not use (16 atoms): 12 s on 4 vCPUs (AMD EPYC).", "The learned potential PET-OMat, screening and relaxations of candidate slabs, 3 runs (at most 112 atoms): from 52 s (1 face) to 3.6 min (16 faces) on 16 vCPUs (Intel Xeon), summing to 5.6 min.", "r²SCAN relaxation in a fixed cell, 6 runs (cell with vacuum): from 58 s (32 atoms, 42 k-points, 5 steps) to 5.6 min (80 atoms, 18 k-points, 12 steps) on 16 vCPUs (AMD EPYC), summing to 16 min.", "r²SCAN single point, 10 runs: from 39 s (16 atoms, 864 k-points) to 2.9 min (80 atoms, 32 k-points, cell with vacuum) on 16 vCPUs (AMD EPYC), summing to 15 min.", "Together these used 9.7 vCPU-hours.", "These runs were for 6 cuts of its faces together."]}}